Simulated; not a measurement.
{"material": "Ag(001) on ZrC(110) (rock salt structure)", "family": "metal films on conducting carbides and nitrides", "design": {"metal": "Ag(001)", "substrate": "ZrC(110)"}, "interface": "Ag(001) on ZrC(110) (rock salt structure)", "metal_structure": "fcc", "model": "A clean film on a clean face, at 0 K. It is strained to a common cell with at least six of its atoms to a layer, and never to a smaller one or a multiple of that, even where the two lattices match, so it usually meets the face at many different sites. The work of adhesion is the work to part them, or twice the metal's surface energy if that is less. The contact angle follows from it by the Young–Dupré equation.", "method": "r²SCAN+rVV10 with PAW, in the DFT code. The learned potential PET-MAD searched for the face's reconstruction and the film's placing, and DFT relaxed the lowest that it found, with the ceramic's lower half held and the film's outer layers rigid. There is no dipole correction. The film was laid on two reconstructions. The first is from a search of the face's smallest cell, and the second is the lowest that fits this cell from further searches, of larger cells too. The work is counted from the more stable interface, which is the second, to the lower of the two bare slabs and of the two free films. The structures, the distances and the work before the sides relax are that interface's. The ceramic's surface energy is that of the lowest reconstruction that PET-MAD found in short searches of the face's smallest cell and of larger ones, by r²SCAN+rVV10, with its own PAW datasets and a smooth cutoff centred on 390 eV. It was relaxed on the slab's top, and the underside's share was taken off, so that the value is for a slab with it on both faces. A longer search might lower it. Each material's crystal, the ceramic's surface energy and the metal's were calculated once beforehand, and aren't among this design's timed runs. The crystals are from the DFT code, and a surface energy whose method isn't given above is from the DFT code.", "check_against_measurements": {"summary": "The work of adhesion was compared with published wetting, mostly read at second hand (Samsonov 1980, Xiao 1996, Nicholas 1998, Frage 2002, and others). Nearly all is of liquid drops, whose works were divided by 0.78, the median ratio of the liquids' measured tensions to the calculated surface energies. Only six pairs on these crystals were scored, too few for a verdict. Changes between Ag, Cu, Co and Ni on TiN were 0.89 J/m² off, against 1.68 for predicting none. The one change of substrate was 2.7 J/m² off, against a single doubtful angle for Co on ZrN, so the least change is supported only for a change of metal. On TiN and TiC, Ag, Cu, Co and Sn came out 0.5 to 1.2 J/m² too high. Pairs that reacted in the laboratory or were disputed were left out, though some are allowed here, such as Co on TiC. The angle was not scored, and the height is unchecked. Those six are all on the rock salt structure. Two that were found later, Cu on Mo₂C and Ag on Ti₂SnC, were missed by 0.1 and 0.2 J/m². The second was calculated to wet fully, so its value is just twice silver's surface energy. The other structures are unchecked, as are films of Sb, Bi and compounds.", "properties": {"work of adhesion": {"bar": "missed, with an error in a change of 1.30 J/m² where at most 0.45 was allowed, on 4 independent changes where 8 were needed", "least_change_taken_as_resolved": "1.5 J/m²"}}}, "caution": "Some of these results are doubtful; see the notes after them.", "work_of_adhesion_J_per_m2": 2.03, "work_to_part_J_per_m2": 2.03, "work_to_part_before_sides_relax_J_per_m2": 2.43, "work_to_part_by_PET_MAD_J_per_m2": 1.76, "given_back_as_sides_relax_J_per_m2": {"film": 0.34, "ceramic": 0.06}, "contact_angle_degrees": 56, "metal_surface_energy_J_per_m2": 1.29, "ceramic_surface_energy_mean_of_both_faces_J_per_m2": 3.29, "first_layer_above_highest_ceramic_atom_angstrom": 1.55, "first_layer_to_nearest_ceramic_atom": {"Ag–Zr": {"least_angstrom": 2.77, "mean_angstrom": 2.97, "film_atoms": 11, "film_atoms_near_the_least": 9, "near_means_within_angstrom": 0.35}, "Ag–C": {"least_angstrom": 2.27, "mean_angstrom": 2.61, "film_atoms": 11, "film_atoms_near_the_least": 9, "near_means_within_angstrom": 0.35}}, "in_the_top_angstrom_of_a_cell_of_the_bare_face": "6 C and 6 Zr, over the 6 cells that the film spans, for the reconstruction under the film", "area_angstrom2": 93.8, "film_principal_strains": [0.0438, -0.0159], "angle_as_laid_between_film_shortest_in_plane_bond_and_face_shortest_repeat_degrees": 25.2, "k_mesh": [4, 2, 1], "structure_relaxed_by_PET_MAD": {"cell_angstrom": [[-6.651, 0.0, 0.0], [-3.326, -14.109, 0.0], [0.0, 0.0, 26.052]], "elements": ["Zr", "Zr", "Zr", "Zr", "Zr", "Zr", "C", "C", "C", "C", "C", "C", "Zr", "Zr", "Zr", "Zr", "Zr", "Zr", "C", "C", "C", "C", "C", "C", "Zr", "Zr", "Zr", "Zr", "Zr", "Zr", "C", "C", "C", "C", "C", "C", "Zr", "Zr", "Zr", "Zr", "Zr", "Zr", "C", "C", "C", "C", "C", "C", "Zr", "Zr", "Zr", "Zr", "Zr", "Zr", "C", "C", "C", "C", "C", "C", "Ag", "Ag", "Ag", "Ag", "Ag", "Ag", "Ag", "Ag", "Ag", "Ag", "Ag", "Ag", "Ag", "Ag", "Ag", "Ag", "Ag", "Ag", "Ag", "Ag", "Ag", "Ag", "Ag", "Ag", "Ag", "Ag", "Ag", "Ag", "Ag", "Ag", "Ag", "Ag", "Ag", "Ag", "Ag", "Ag", "Ag", "Ag", "Ag", "Ag", "Ag", "Ag", "Ag", "Ag"], "positions_angstrom": [[-4.986, -7.053, 5.546], [-4.986, -2.35, 5.546], [-8.311, -7.053, 5.546], [-1.66, -2.35, 5.546], [-4.986, -11.756, 5.546], [-8.311, -11.756, 5.546], [-4.989, -9.406, 5.5], [-4.989, -4.703, 5.5], [-8.315, -9.406, 5.5], [-1.664, -4.703, 5.5], [-1.664, -0.0, 5.5], [-4.989, -0.0, 5.5], [-6.65, -9.405, 7.051], [-6.65, -4.702, 7.051], [-3.324, -9.405, 7.051], [-3.324, -4.702, 7.051], [-6.65, -14.108, 7.051], [-9.976, -14.108, 7.051], [-6.65, -7.053, 7.003], [-6.65, -2.35, 7.003], [-3.324, -7.053, 7.003], [-3.324, -2.35, 7.003], [-6.65, -11.756, 7.003], [-3.324, -11.756, 7.003], [-4.988, -7.054, 8.739], [-4.988, -2.352, 8.739], [-1.663, -7.054, 8.739], [-1.663, -2.352, 8.739], [-4.988, -11.758, 8.739], [-8.314, -11.758, 8.739], [-4.988, -9.406, 8.739], [-4.988, -4.703, 8.739], [-8.314, -9.406, 8.739], [-1.663, -4.703, 8.739], [-1.663, 0.0, 8.739], [-4.988, 0.0, 8.739], [-6.574, -9.416, 10.354], [-6.655, -4.697, 10.288], [-3.34, -9.433, 10.266], [-3.267, -4.704, 10.336], [-3.362, 0.023, 10.261], [-9.914, -14.098, 10.333], [-6.6, -7.073, 10.517], [-6.641, -2.335, 10.466], [-3.279, -7.079, 10.523], [-3.33, -2.332, 10.494], [-6.738, -11.694, 10.417], [-3.409, -11.83, 10.382], [-4.917, -7.14, 11.995], [-4.997, -2.239, 11.966], [-1.591, -6.892, 12.027], [-1.645, -2.472, 11.958], [-5.214, -11.874, 11.989], [-8.56, -11.726, 12.003], [-4.823, -9.497, 12.133], [-7.231, -4.64, 12.696], [-3.636, -10.102, 12.525], [-1.76, -4.696, 11.977], [-7.032, -13.616, 12.582], [-8.263, -14.032, 12.073], [-10.316, -4.56, 13.754], [-7.63, -3.347, 14.595], [-11.682, -2.248, 14.738], [-12.34, -8.772, 14.274], [-9.691, -7.222, 14.499], [-13.121, -5.985, 14.374], [-13.544, -12.212, 14.481], [-10.639, -11.282, 14.549], [-14.975, -9.624, 14.109], [-12.593, -14.937, 14.243], [-16.604, -14.095, 13.755], [-12.469, -4.137, 16.569], [-9.672, -2.784, 16.47], [-7.062, -1.413, 16.458], [-14.095, -7.932, 16.347], [-11.414, -6.688, 16.491], [-8.622, -5.377, 16.414], [-15.466, -11.757, 16.499], [-12.808, -10.465, 16.476], [-10.12, -9.219, 16.471], [-14.317, -14.287, 16.484], [-11.588, -13.061, 16.404], [-10.538, -4.717, 18.514], [-7.817, -3.434, 18.514], [-11.748, -2.152, 18.514], [-12.05, -8.565, 18.514], [-9.329, -7.282, 18.514], [-13.259, -6.0, 18.514], [-13.562, -12.413, 18.514], [-10.841, -11.13, 18.514], [-14.771, -9.848, 18.514], [-12.352, -14.978, 18.514], [-16.282, -13.696, 18.514], [-12.503, -4.076, 20.552], [-9.782, -2.793, 20.552], [-7.062, -1.51, 20.552], [-14.015, -7.924, 20.552], [-11.294, -6.641, 20.552], [-8.573, -5.358, 20.552], [-15.527, -11.772, 20.552], [-12.806, -10.489, 20.552], [-10.085, -9.206, 20.552], [-14.317, -14.337, 20.552], [-11.596, -13.054, 20.552]]}, "structure_relaxed_by_DFT": {"cell_angstrom": [[-6.651, 0.0, 0.0], [-3.326, -14.109, 0.0], [0.0, 0.0, 26.052]], "elements": ["Zr", "Zr", "Zr", "Zr", "Zr", "Zr", "C", "C", "C", "C", "C", "C", "Zr", "Zr", "Zr", "Zr", "Zr", "Zr", "C", "C", "C", "C", "C", "C", "Zr", "Zr", "Zr", "Zr", "Zr", "Zr", "C", "C", "C", "C", "C", "C", "Zr", "Zr", "Zr", "Zr", "Zr", "Zr", "C", "C", "C", "C", "C", "C", "Zr", "Zr", "Zr", "Zr", "Zr", "Zr", "C", "C", "C", "C", "C", "C", "Ag", "Ag", "Ag", "Ag", "Ag", "Ag", "Ag", "Ag", "Ag", "Ag", "Ag", "Ag", "Ag", "Ag", "Ag", "Ag", "Ag", "Ag", "Ag", "Ag", "Ag", "Ag", "Ag", "Ag", "Ag", "Ag", "Ag", "Ag", "Ag", "Ag", "Ag", "Ag", "Ag", "Ag", "Ag", "Ag", "Ag", "Ag", "Ag", "Ag", "Ag", "Ag", "Ag", "Ag"], "positions_angstrom": [[-4.986, -7.053, 5.546], [-4.986, -2.35, 5.546], [-8.311, -7.053, 5.546], [-1.66, -2.35, 5.546], [-4.986, -11.756, 5.546], [-8.311, -11.756, 5.546], [-4.989, -9.406, 5.5], [-4.989, -4.703, 5.5], [-8.315, -9.406, 5.5], [-1.664, -4.703, 5.5], [-1.664, -0.0, 5.5], [-4.989, -0.0, 5.5], [-6.65, -9.405, 7.051], [-6.65, -4.702, 7.051], [-3.324, -9.405, 7.051], [-3.324, -4.702, 7.051], [-6.65, -14.108, 7.051], [-9.976, -14.108, 7.051], [-6.65, -7.053, 7.003], [-6.65, -2.35, 7.003], [-3.324, -7.053, 7.003], [-3.324, -2.35, 7.003], [-6.65, -11.756, 7.003], [-3.324, -11.756, 7.003], [-4.988, -7.054, 8.739], [-4.988, -2.352, 8.739], [-1.663, -7.054, 8.739], [-1.663, -2.352, 8.739], [-4.988, -11.758, 8.739], [-8.314, -11.758, 8.739], [-4.988, -9.406, 8.739], [-4.988, -4.703, 8.739], [-8.314, -9.406, 8.739], [-1.663, -4.703, 8.739], [-1.663, 0.0, 8.739], [-4.988, 0.0, 8.739], [-6.57, -9.422, 10.354], [-6.652, -4.697, 10.262], [-3.345, -9.429, 10.254], [-3.26, -4.7, 10.336], [-3.37, 0.019, 10.247], [-9.914, -14.094, 10.334], [-6.603, -7.072, 10.515], [-6.64, -2.335, 10.455], [-3.278, -7.078, 10.509], [-3.326, -2.328, 10.475], [-6.731, -11.7, 10.41], [-3.406, -11.822, 10.371], [-4.913, -7.118, 11.992], [-4.994, -2.263, 11.953], [-1.593, -6.899, 12.018], [-1.644, -2.45, 11.95], [-5.216, -11.908, 11.983], [-8.565, -11.715, 11.996], [-4.818, -9.503, 12.1], [-7.201, -4.61, 12.705], [-3.636, -10.107, 12.507], [-1.698, -4.69, 11.937], [-7.027, -13.625, 12.577], [-8.248, -14.037, 12.035], [-10.326, -4.558, 13.604], [-7.638, -3.33, 14.578], [-11.677, -2.251, 14.721], [-12.344, -8.802, 14.232], [-9.731, -7.186, 14.473], [-13.108, -5.983, 14.347], [-13.57, -12.196, 14.452], [-10.624, -11.307, 14.508], [-14.997, -9.571, 14.047], [-12.611, -14.943, 14.228], [-16.652, -14.142, 13.644], [-12.474, -4.139, 16.517], [-9.68, -2.79, 16.424], [-7.057, -1.402, 16.404], [-14.1, -7.927, 16.291], [-11.422, -6.69, 16.461], [-8.615, -5.371, 16.366], [-15.468, -11.748, 16.458], [-12.801, -10.464, 16.426], [-10.119, -9.217, 16.402], [-14.322, -14.279, 16.439], [-11.6, -13.061, 16.35], [-10.54, -4.714, 18.425], [-7.819, -3.432, 18.425], [-11.749, -2.149, 18.425], [-12.052, -8.562, 18.425], [-9.331, -7.28, 18.425], [-13.261, -5.997, 18.425], [-13.563, -12.41, 18.425], [-10.842, -11.128, 18.425], [-14.773, -9.845, 18.425], [-12.354, -14.975, 18.425], [-16.284, -13.693, 18.425], [-12.505, -4.073, 20.463], [-9.784, -2.79, 20.463], [-7.064, -1.508, 20.463], [-14.017, -7.921, 20.463], [-11.296, -6.638, 20.463], [-8.575, -5.356, 20.463], [-15.528, -11.769, 20.463], [-12.808, -10.486, 20.463], [-10.087, -9.204, 20.463], [-14.319, -14.334, 20.463], [-11.598, -13.051, 20.463]]}, "notes_on_the_results": {"warnings": ["The face's reconstructions come from short searches, so the film or the bare face may prefer yet another."]}, "run_times": ["search of a film's placings with PET-MAD (104 atoms): 100 s on 16 vCPUs (AMD EPYC).", "r²SCAN+rVV10 relaxation of a slab, 5 runs (44 to 104 atoms): 23 to 618 s each on 16 vCPUs (AMD EPYC).", "r²SCAN+rVV10 single point of a bare slab, 2 runs (60 atoms): 18 to 27 s each on 16 vCPUs (AMD EPYC, Intel Xeon).", "r²SCAN+rVV10 single point of a bare film in the DFT code, 2 runs (44 atoms): 37 to 44 s each on 16 vCPUs (Intel Xeon).", "r²SCAN+rVV10 single point of a joined cell, 2 runs (104 atoms): 59 to 156 s each on 16 vCPUs (Intel Xeon).", "search of a film's placings with PET-MAD (104 atoms): 104 s on 16 vCPUs (AMD EPYC).", "r²SCAN+rVV10 relaxation of a joined cell (104 atoms): 127 s on 16 vCPUs (AMD EPYC).", "r²SCAN+rVV10 relaxation of a bare slab, 2 runs (60 atoms): 45 to 168 s each on 16 vCPUs (AMD EPYC).", "r²SCAN+rVV10 relaxation of a bare film in the DFT code, 2 runs (44 atoms): 56 to 325 s each on 16 vCPUs (AMD EPYC)."]}